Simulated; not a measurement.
{"formula": "C10H14B2CdCl4N2O4", "space_group": "P-1", "property": "electric field gradients and quadrupole couplings", "method": {"name": "r²SCAN+rVV10", "program": "dft", "known_error": "In our tests on 74 crystals, 83 quadrupole couplings of various elements lay typically 10% from the measured ones, and within 25% four times in five, though small ones can be far off."}, "notes": ["The gradients are for atoms at rest. Vzz is the tensor's principal value of largest size. A coupling is the size of eQVzz/h, for the isotope's tabulated quadrupole moment Q (Stone, IAEA, INDC(NDS)-0833, 2021). A site's number counts its element's sites in the structure's order.", "Our tests had no ²H, and no ¹⁴N in a molecule. Where water or a CH₃, NH₃ or NH₄ group turns, a measured coupling is an average, and can be far smaller.", "The remaining notes are on the crystal's structure and ground state.", "The gap in r²SCAN+rVV10 is typically 20 to 30% too narrow, by our tests."], "structure": {"cell": {"a": 3.756, "b": 7.839, "c": 14.106, "alpha": 84.73, "beta": 81.66, "gamma": 79.11}, "sites": [["N", "2i", 0.4742, 0.3855, 0.7794], ["H", "2i", 0.0525, 0.0433, 0.3113], ["H", "2i", 0.1099, 0.1098, 0.5451], ["H", "2i", 0.3062, 0.5107, 0.4519], ["H", "2i", 0.3257, 0.2248, 0.2034], ["H", "2i", 0.399, 0.2821, 0.8232], ["H", "2i", 0.4707, 0.5243, 0.897], ["H", "2i", 0.5124, 0.7512, 0.3394], ["Cd", "1a", 0, 0, 0], ["B", "2i", 0.1851, 0.1916, 0.409], ["C", "2i", 0.3037, 0.345, 0.3378], ["C", "2i", 0.3574, 0.4962, 0.3755], ["C", "2i", 0.3621, 0.3369, 0.2381], ["C", "2i", 0.4678, 0.6306, 0.3156], ["C", "2i", 0.4767, 0.4737, 0.1805], ["O", "2i", 0.0696, 0.0523, 0.3799], ["O", "2i", 0.198, 0.2047, 0.5034], ["Cl", "2i", 0.0953, 0.0449, 0.8088], ["Cl", "2i", 0.3858, 0.2373, 0.0027]], "relaxed_in": "r²SCAN+rVV10", "starting_structure": "a measured one from the Crystallography Open Database"}, "values": {"sites": {"N": {"Vzz_1e21_V_per_m2": 1.43, "asymmetry": 0.43, "isotope": "14N", "quadrupole_coupling_size_MHz": 0.705, "highest_NQR_line_MHz": 0.605}, "H1": {"Vzz_1e21_V_per_m2": 3.23, "asymmetry": 0.08, "isotope": "2H", "quadrupole_coupling_size_MHz": 0.223, "highest_NQR_line_MHz": 0.172}, "H2": {"Vzz_1e21_V_per_m2": 3.31, "asymmetry": 0.08, "isotope": "2H", "quadrupole_coupling_size_MHz": 0.229, "highest_NQR_line_MHz": 0.176}, "H3": {"Vzz_1e21_V_per_m2": 2.9, "asymmetry": 0.04, "isotope": "2H", "quadrupole_coupling_size_MHz": 0.2, "highest_NQR_line_MHz": 0.152}, "H4": {"Vzz_1e21_V_per_m2": 2.71, "asymmetry": 0.07, "isotope": "2H", "quadrupole_coupling_size_MHz": 0.187, "highest_NQR_line_MHz": 0.144}, "H5": {"Vzz_1e21_V_per_m2": 2.85, "asymmetry": 0.11, "isotope": "2H", "quadrupole_coupling_size_MHz": 0.197, "highest_NQR_line_MHz": 0.153}, "H6": {"Vzz_1e21_V_per_m2": 2.73, "asymmetry": 0.05, "isotope": "2H", "quadrupole_coupling_size_MHz": 0.189, "highest_NQR_line_MHz": 0.144}, "H7": {"Vzz_1e21_V_per_m2": 2.78, "asymmetry": 0.06, "isotope": "2H", "quadrupole_coupling_size_MHz": 0.192, "highest_NQR_line_MHz": 0.147}, "Cd": {"Vzz_1e21_V_per_m2": -4.01, "asymmetry": 0.31}, "B": {"Vzz_1e21_V_per_m2": 2.99, "asymmetry": 0.27, "isotope": "11B", "quadrupole_coupling_size_MHz": 2.94, "highest_NQR_line_MHz": 1.49}, "C1": {"Vzz_1e21_V_per_m2": 4.72, "asymmetry": 0.37}, "C2": {"Vzz_1e21_V_per_m2": 3.31, "asymmetry": 0.13}, "C3": {"Vzz_1e21_V_per_m2": 3.78, "asymmetry": 0.28}, "C4": {"Vzz_1e21_V_per_m2": -3.43, "asymmetry": 0.76}, "C5": {"Vzz_1e21_V_per_m2": -3.81, "asymmetry": 0.78}, "O1": {"Vzz_1e21_V_per_m2": 10.1, "asymmetry": 0.29, "isotope": "17O", "quadrupole_coupling_size_MHz": 6.23, "highest_NQR_line_MHz": 1.84}, "O2": {"Vzz_1e21_V_per_m2": 9.93, "asymmetry": 0.06, "isotope": "17O", "quadrupole_coupling_size_MHz": 6.15, "highest_NQR_line_MHz": 1.84}, "Cl1": {"Vzz_1e21_V_per_m2": 7.2, "asymmetry": 0.65, "Vzz_axis": "along c", "isotope": "35Cl", "quadrupole_coupling_size_MHz": 14.2, "highest_NQR_line_MHz": 7.6}, "Cl2": {"Vzz_1e21_V_per_m2": -6.57, "asymmetry": 0.29, "Vzz_axis": "towards a neighbouring H", "isotope": "35Cl", "quadrupole_coupling_size_MHz": 13.0, "highest_NQR_line_MHz": 6.58}}}, "ground_state": {"method": "r²SCAN+rVV10", "program": "dft", "energy_above_hull_meV_per_atom": 184, "magnetic_order": "none"}, "notes_on_the_results": {"notes": ["By Löwdin's projections, Cl1's p orbital along the axis of Vzz holds 1.83 electrons, and the two across it 1.94 each on average; Cl2's p orbital along the axis of Vzz holds 1.95 electrons, and the two across it 1.88 each on average. These counts move charge from anions to cations, so they compare only between sites with like neighbours, and to about 0.03 electron. In our tests an imbalance of under 0.2 electron followed the gradient poorly."]}, "run_times": {"this_property": ["r²SCAN+rVV10 single point with electric field gradients (37 atoms, 108 k-points): 19 s on 16 vCPUs (AMD EPYC).", "r²SCAN+rVV10 single point (37 atoms, 108 k-points): 27 s on 16 vCPUs (AMD EPYC).", "Together these used 12 vCPU-minutes."]}}